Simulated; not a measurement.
{"formula": "Ba4AsP2", "space_group": "I-42d", "property": "orbital make-up of the electronic states", "method": {"name": "r²SCAN+rVV10, with Löwdin's projections of the states", "program": "our DFT code", "known_error": "In our tests on 61 crystals, our DFT code and VASP agreed within 0.05 eV on a centre and 1 point on a share nine times in ten, but another choice of orbitals often changes a share by 10 to 60% of itself, and typically moves a centre by 0.1 eV, or by 0.3 for an early metal's d and 0.7 for a metal's p."}, "notes": ["Our DFT code projects the states on free atoms' orbitals, made orthogonal by Löwdin's method, and our own script averages over energy, so counts and shares are approximate.", "A shell's centre is the mean energy of the middle 80% of its filled states, over all its element's atoms, and its marks are the means around their 10% and 90% points. Its count includes its share of the bonds, so a formally empty shell has one too.", "Energies are from the Fermi level, and states are counted down to −17 eV. A shell may have gaps between its marks, so its centre is a mean and needn't be a level. Weight in a distant band can pull a mark far out, and the centre too.", "Densities of states are of both spins, and are converged to about 5%, except beside narrow peaks and in dips. Those at the Fermi level are averaged over about 0.1 eV, so beside a steep edge they take in its tail.", "The rest of the states lies in shells that aren't named, such as most elements' outer s, or in no orbital, as between the atoms. Most metals' empty p shells aren't projected on, so their neighbours' counts and shares take in part of that weight.", "The empty d shell of Ba is projected on for the shares, and not for the counts.", "The d shell of Ba is wide enough to take in part of the neighbours' states, so its weight at the Fermi level can be too high.", "These states are calculated without spin–orbit coupling, which would split Ba 5p."], "caution": "The crystal's structure or ground state is in some doubt; see the notes after the results.", "structure": {"cell": {"a": 9.795, "c": 9.764}, "sites": [["Ba", "16e", 0.0715, 0.1776, 0.307], ["As", "4a", 0, 0, 0], ["P", "8d", 0.3744, 0.25, 0.125]], "relaxed_in": "r²SCAN+rVV10", "starting_structure": "a calculated one from the Alexandria database"}, "values": {"filled_shells": {"Ba 5p": {"electrons_per_atom": 6.0, "centre_eV": -12.78, "lower_mark_eV": -13.3, "upper_mark_eV": -12.3}, "As 4s": {"electrons_per_atom": 1.8, "centre_eV": -8.79, "lower_mark_eV": -10.0, "upper_mark_eV": -8.6}, "As 4p": {"electrons_per_atom": 4.8, "centre_eV": -0.76, "lower_mark_eV": -1.7, "upper_mark_eV": -0.2}, "P 3p": {"electrons_per_atom": 4.8, "centre_eV": -0.73, "lower_mark_eV": -1.5, "upper_mark_eV": -0.2}}, "states_at_the_fermi_level_per_eV_per_atom": 1.01, "mean_states_per_eV_per_atom_in_ranges_from_the_fermi_level": {"−1.5 to 0 eV": 1.44, "−0.3 to 0 eV": 1.52, "0 to 0.3 eV": 0.47, "0 to 1.5 eV": 0.096}, "shares_at_the_fermi_level_percent": {"P 3p": 50, "As 4p": 28, "Ba 5d": 17, "the rest": 5}, "states_at_the_fermi_level_per_eV_per_atom_of_its_element": {"Ba 5d": 0.29, "As 4s": 0.008, "As 4p": 1.98, "P 3p": 1.77}}, "ground_state": {"method": "r²SCAN+rVV10", "program": "our DFT code", "energy_above_hull_meV_per_atom": 62, "magnetic_order": "ferromagnetic", "kind_of_order_is_decided_in_this_method": false}, "notes_on_the_results": {"notes": ["Within 1.5 eV of the Fermi level the density of states, per eV and atom and averaged over about 0.1 eV, is highest (2.00) at −0.75 eV. It stays above half of that from −1.08 to +0.03 eV. Within 1.5 eV of the Fermi level it is lowest (0.000) at +1.05 eV.", "The remaining notes are on the crystal's structure and ground state.", "The magnetic order is undecided, since the lowest states are too close to rank with confidence. DFT often gives a metal weak moments that the real one lacks, so this one's may not be real."]}, "run_times": {"this_property": ["Our DFT code, r²SCAN+rVV10 single point with density of states, 2 runs (14 atoms, 5×5×5 k-mesh, 10×10×10 k-mesh for the density of states, spin-polarised): 2.3 to 2.8 min each on 16 vCPUs (AMD EPYC).", "Of these, the runs added for the analysis of the shells (methods run: r²SCAN+rVV10) used 45 vCPU-minutes.", "Of these, the runs added for the analysis of the Fermi level (methods run: r²SCAN+rVV10) used 37 vCPU-minutes.", "A calculation may also rest on runs that weren't added for it."]}}